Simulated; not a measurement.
{"formula": "La2YbSnO6", "space_group": "R-3", "property": "effective masses", "method": {"name": "r²SCAN without spin–orbit coupling or phonons, as the bare bands' conductivity masses, averaged over each edge's carriers at 300 K", "program": "The DFT code and BoltzTraP2 26.3.1"}, "notes": ["A carrier's mass is the harmonic mean over directions.", "The distance to the next band is the least at one k-point, among the states within 0.1 eV of the edge.", "Spin–orbit coupling on its heavy atoms can change the masses markedly.", "Values are capped at 50 mₑ. A heavier mass is only rough, and the interpolation's noise can make it far too light.", "r²SCAN puts ytterbium's filled 4f states too high, so the holes here may be theirs where a real crystal's aren't.", "Coordinates of k are in the reciprocal axes of the conventional cell.", "The remaining notes are on the crystal's structure and ground state.", "r²SCAN binds trivalent Yb too weakly, by about 0.6 eV for each Yb atom beyond its usual error, and divalent YbCl₂ by 0.4, in our tests against measurement.", "r²SCAN puts ytterbium's filled 4f states too high, so the real gap may be much wider than r²SCAN's.", "With spin–orbit coupling a gap in r²SCAN is usually too narrow, so it needn't be nearer the real one than the gap without."], "caution": "Some of these results are doubtful; see the notes after them.", "values": {"electron_mass_mₑ": 0.51, "electron_masses_by_direction_mₑ": {"in the ab plane": 0.59, "along c": 0.4}, "electron_density_of_states_mass_mₑ": 0.49, "effective_density_of_conduction_states_at_300_K_per_cm3": 8.7e+18, "conduction_bottom_at": "Γ", "distance_to_the_next_conduction_band_eV": 0.37, "hole_mass_mₑ": "over 50", "hole_masses_by_direction_mₑ": {"in the ab plane": "over 50", "along c": "over 50"}, "hole_density_of_states_mass_mₑ": "over 50", "valence_top_at": "zone-boundary point k = (0, 0.5, 1)", "distance_to_the_next_valence_band_eV": 0.02}, "structure": {"cell": {"a": 5.966, "c": 14.16}, "sites": [["La", "6c", 0, 0, 0.2623], ["Yb", "3a", 0, 0, 0], ["Sn", "3b", 0, 0, 0.5], ["O", "18f", 0.0302, 0.4113, 0.2519]], "relaxed_in": "r²SCAN", "starting_structure": "a calculated one from the Alexandria database"}, "ground_state": {"method": "r²SCAN", "program": "dft", "energy_above_hull_meV_per_atom": 109, "magnetic_order": "none"}, "notes_on_the_results": {"notes": ["Holes, whose edge lies at the zone-boundary point k = (0, 0.5, 1): 100 mₑ in the ab plane and 170 along c, with a harmonic mean of 120. Their density-of-states mass, with all bands and valleys, is 59 mₑ. At the edge's own wavevector, the next band lies 0.04 eV lower. Among the states within 0.1 eV of the edge, that vertical distance falls to about 0.02 eV.", "HSE06 puts the valence top near k = (0.62, −0.27, 0.53), so the holes' masses may differ from these.", "The gap of these bands, 0.30 eV, is well under HSE06's, 1.49, so their edges may be other states than the real ones, or have other shapes.", "The remaining notes are on the crystal's structure and ground state.", "Spin–orbit coupling takes the ground state's density of states at the Fermi level from 0.00 to 0.67 per eV per atom."], "on_the_method": {"known_error": "We have no test on bands as narrow as its holes', whose masses depend strongly on the functional, and whose real carriers often hop as small polarons."}}, "run_times": {"this_property": ["r²SCAN single point with band energies, 5 runs (10 atoms, 162 k-points): from 14 s (bands at 1 k-point) to 27 s (bands at 83 k-points) on 4 vCPUs (Intel Xeon), summing to 1.7 min.", "r²SCAN single point with band energies, 2 runs (10 atoms, 162 k-points, bands at 320 k-points): 19 to 20 s each on 16 vCPUs (Intel Xeon).", "BoltzTraP2, band interpolation and Boltzmann transport (10 atoms, 9 bands, 209 irreducible k-points): 18 s on 4 vCPUs (AMD EPYC).", "Together these used 19 vCPU-minutes."]}}